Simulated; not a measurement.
{"material": "amorphous Al₈₂Hf₁₈ oxynitride with 36% N", "family": "amorphous high-κ oxides", "design": {"base": "Al", "second": "Hf", "second_percent": 18, "third": null, "third_percent": 0, "fourth": null, "fourth_percent": 0, "nitrogen": 36}, "nominal_atomic_percent": {"Al": 34.93, "Hf": 7.67, "N": 20.66, "O": 36.74}, "method": "The learned potential PET-MAD-S 1.6 cooled 6 melts of about 100 atoms (starting temperature 3500 to 4000 K) at 77 to 88 K/ps, with its pressure corrected to DFT's, to 45% of their starting temperature, and then to 300 K in a few ps. r²SCAN+rVV10 then relaxed each glass's atoms and volume at 0 K. Springs kept the hot anions from pairing. So fast a quench leaves more disorder than a real glass has, and the composition may really crystallise or unmix. VASP then calculated the cells in r²SCAN+rVV10 at one k-point, without spin. A cell counts as relaxed if no force is over 0.15 eV/Å. A learned potential proposes how the ions follow a strain or a field, and directions in which it slides are pinned. That can leave one cell's modulus a fifth too high. The moduli are Voigt's averages, an upper bound. Neighbours are counted within 1.32 times the cation's usual distance to its three nearest anions, and their means are over the cations. The mean bond length averages each kind of bond's median. The formation energy is from the elements' crystals and molecules, whose runs had their own cutoff and k-meshes, with no correction. The electrons' responses are plain r²SCAN's. The spectrum is of independent electrons on a finer mesh, with the empty bands raised by HSE06's shift. Tauc's line is fitted where α is 30,000 to 200,000 per cm, and no gap is given where it ends well below the cells' lowest transitions. The index is at 633 nm, from ε∞ in a finite field, with that spectrum's dispersion.", "check_against_measurements": {"summary": "Against measurements on dense films and bulk glasses of oxides and oxynitrides, this method's mean error, and its root-mean-square error in a change, were: density 1% low and 5% (45 cases); Young's modulus 18% low and 21% (29 cases); index 1% high and 3% (34 cases); dielectric constant κ 3% low and 37% (76 cases); Tauc gap 13% low and 23% (31 cases, and 1 with no value). Over amorphous materials of all sorts, they were 1% high and 2% for 50 bond lengths, and 1% high and 13% for 53 coordination numbers. No formation energy or thermal conductivity was compared.", "properties": {"density": {"bar": "met", "least_change_taken_as_resolved": "12%"}, "Young's modulus": {"bar": "missed, with an error in a change of 21% (23% among films), against a bar of 11% and 64% for predicting no change", "least_change_taken_as_resolved": "26%"}, "refractive index": {"bar": "missed, with an error in a change of 4.1% among films, against a bar of 3.5% and 19% for predicting no change", "least_change_taken_as_resolved": "7%"}, "dielectric constant κ": {"bar": "missed, with an error in a change of 37% (45% among films), against a bar of 15% and 90% for predicting no change", "least_change_taken_as_resolved": "57%"}, "Tauc gap": {"bar": "missed, with an error in a change of 23%, against a bar of 9% and 39% for predicting no change", "least_change_taken_as_resolved": "26%"}, "mean bond length": {"bar": "missed, with an error in a change of 2.7% among films, against a bar of 2% and 22% for predicting no change", "least_change_taken_as_resolved": "4%"}, "mean coordination number": {"bar": "missed, with an error in a change of 13% (15% among films), against a bar of 10% and 69% for predicting no change", "least_change_taken_as_resolved": "17%"}}}, "density_g_per_cm3": {"mean": 4.702, "standard_error": 0.04, "cells": 6}, "youngs_modulus_gpa": {"mean": 182.216, "standard_error": 3.212, "cells": 6}, "refractive_index": {"mean": 1.95, "standard_error": 0.009, "cells": 4}, "static_dielectric_constant": {"mean": 11.278, "standard_error": 0.453, "cells": 4}, "tauc_gap_ev": {"mean": 4.497, "standard_error": 0.156, "cells": 4}, "mean_coordination": {"mean": 4.562, "standard_error": 0.036, "cells": 6}, "mean_bond_length_angstrom": {"mean": 1.901, "standard_error": 0.003, "cells": 6}, "formation_energy_ev_per_atom": {"mean": -2.57, "standard_error": 0.011, "cells": 6}, "reuss_lower_bound_on_youngs_modulus_gpa": 174.707, "neighbours": {"Al": {"N": {"number": 1.79, "median_distance_angstrom": 1.874}, "O": {"number": 2.5, "median_distance_angstrom": 1.808}}, "Hf": {"N": {"number": 2.391, "median_distance_angstrom": 2.138}, "O": {"number": 3.413, "median_distance_angstrom": 2.113}}, "N": {"Al": {"number": 3.032, "median_distance_angstrom": 1.874}, "Hf": {"number": 0.887, "median_distance_angstrom": 2.138}}, "O": {"Al": {"number": 2.376, "median_distance_angstrom": 1.808}, "Hf": {"number": 0.71, "median_distance_angstrom": 2.113}}}, "spectrum": {"note": "Near and below the gap it includes the defect states that so fast a quench leaves.", "photon_energy_ev": [3.5, 4.0, 4.5, 5.0, 5.5, 6.0, 6.5, 7.0, 7.5], "epsilon_2": [0.0, 0.001, 0.051, 0.229, 0.6, 1.22, 2.065, 2.592, 3.074]}, "notes_on_the_results": {"remarks": ["HSE06's highest filled and lowest empty levels at Γ, which may be a defect's, lie 4.07, 4.36, 4.24, 4.31 eV apart in the cells. It puts the six levels on each side of the gap 0.93 eV further apart, on average, than r²SCAN does.", "Tauc's line is fitted to the cells' mean r²SCAN spectrum of independent electrons, raised by that much, where α is 30,000 to 200,000 cm⁻¹. α first reaches 10,000 cm⁻¹ at 4.80 eV and 100,000 cm⁻¹ at 5.70 eV.", "The cells' own indices are 1.975, 1.941, 1.948, 1.935, and those cells' mean density is 4.688 g/cm³."]}, "run_times": ["melt and quench on the learned potential PET-MAD-S 1.6 (with VASP's single points, to correct its pressure), 6 runs (96 to 101 atoms): 5,353 to 6,834 s each on 4 vCPUs (AMD EPYC).", "r²SCAN+rVV10 relaxation in VASP, 6 runs (96 to 101 atoms): 257 to 430 s each on 16 vCPUs (AMD EPYC, Intel Xeon).", "r²SCAN response to a field in VASP, 4 runs (96 to 101 atoms): 538 to 1,057 s each on 16 vCPUs (AMD EPYC).", "r²SCAN+rVV10 force constants in VASP, 4 runs (96 to 101 atoms): 401 to 855 s each on 16 vCPUs (AMD EPYC, Intel Xeon).", "r²SCAN+rVV10 elastic constants in VASP, 6 runs (96 to 101 atoms): 590 to 1,355 s each on 16 vCPUs (AMD EPYC, Intel Xeon).", "HSE06 levels in VASP, 4 runs (96 to 101 atoms): 133 to 238 s each on 16 vCPUs (AMD EPYC).", "r²SCAN optical spectrum in VASP, 4 runs (96 to 101 atoms): 342 to 1,215 s each on 16 vCPUs (AMD EPYC)."]}